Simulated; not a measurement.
{"formula": "LaGaSi", "space_group": "P6_3/mmc", "property": "orbital make-up of the electronic states", "method": {"name": "r²SCAN, with Löwdin's projections of the states", "program": "our DFT code", "known_error": "In our tests on 61 crystals, our DFT code and VASP agreed within 0.05 eV on a centre and 1 point on a share nine times in ten, but another choice of orbitals often changes a share by 10 to 60% of itself, and typically moves a centre by 0.1 eV, or by 0.3 for an early metal's d and 0.7 for a metal's p."}, "notes": ["Our DFT code projects the states on free atoms' orbitals, made orthogonal by Löwdin's method, and our own script averages over energy, so counts and shares are approximate.", "A shell's centre is the mean energy of the middle 80% of its filled states, over all its element's atoms, and its marks are the means around their 10% and 90% points. Its count includes its share of the bonds, so a formally empty shell has one too.", "Energies are from the Fermi level, and states are counted down to −12 eV, or −17 for La 5d, Ga 4s, Ga 4p and Si 3p. A shell may have gaps between its marks, so its centre is a mean and needn't be a level. Weight in a distant band can pull a mark far out, and the centre too.", "Densities of states are of both spins, and are converged to about 5%, except beside narrow peaks and in dips. Those at the Fermi level are averaged over about 0.1 eV, so beside a steep edge they take in its tail.", "The rest of the states lies in shells that aren't named, such as most elements' outer s, or in no orbital, as between the atoms. Most metals' empty p shells aren't projected on, so their neighbours' counts and shares take in part of that weight.", "The d shell of La is wide enough to take in part of the neighbours' states, so its weight in the filled states and at the Fermi level can be too high.", "The f shell of La is empty in the free atom, so its count is mixed in from other states, and its weight in the filled states and at the Fermi level depends much on the projection."], "caution": "The crystal's structure or ground state is in some doubt; see the notes after the results.", "values": {"filled_shells": {"La 5d": {"electrons_per_atom": 2.2, "centre_eV": -2.36, "lower_mark_eV": -7.7, "upper_mark_eV": -0.6}, "La 4f": {"electrons_per_atom": 0.1, "centre_eV": -1.99, "lower_mark_eV": -5.9, "upper_mark_eV": -0.2}, "Ga 4s": {"electrons_per_atom": 1.0, "centre_eV": -7.87, "lower_mark_eV": -10.3, "upper_mark_eV": -4.2}, "Ga 4p": {"electrons_per_atom": 2.2, "centre_eV": -3.61, "lower_mark_eV": -8.7, "upper_mark_eV": -1.2}, "Si 3p": {"electrons_per_atom": 2.8, "centre_eV": -3.51, "lower_mark_eV": -7.3, "upper_mark_eV": -1.8}}, "states_at_the_fermi_level_per_eV_per_atom": 0.26, "mean_states_per_eV_per_atom_in_ranges_from_the_fermi_level": {"−1.5 to 0 eV": 0.39, "−0.3 to 0 eV": 0.19, "0 to 0.3 eV": 0.43, "0 to 1.5 eV": 0.66}, "shares_at_the_fermi_level_percent": {"La 5d": 33, "Ga 4p": 18, "La 4f": 14, "Si 3p": 14, "Ga 4s": 8, "the rest": 13}, "states_at_the_fermi_level_per_eV_per_atom_of_its_element": {"La 5d": 0.26, "La 4f": 0.11, "Ga 4s": 0.062, "Ga 4p": 0.14, "Si 3p": 0.11}}, "structure": {"cell": {"a": 4.169, "c": 17.926}, "sites": [["La", "2a", 0, 0, 0], ["La", "2b", 0, 0, 0.25], ["Ga", "4f", "1/3", "2/3", 0.1288], ["Si", "4f", "1/3", "2/3", 0.6215]], "relaxed_in": "r²SCAN", "starting_structure": "a calculated one from the Alexandria database"}, "ground_state": {"method": "r²SCAN", "program": "our DFT code", "energy_above_hull_meV_per_atom": 11, "magnetic_order": "none"}, "notes_on_the_results": {"notes": ["Within 1.5 eV of the Fermi level the density of states, per eV and atom and averaged over about 0.1 eV, is highest (1.09) at the upper end of that range. Within 1.5 eV of the Fermi level it is lowest (0.19) at −0.15 eV.", "The remaining notes are on the crystal's structure and ground state.", "The crystal lies 11 meV per atom above another structure of this formula, one from the Materials Project in space group I4_1md."]}, "run_times": {"this_property": ["Our DFT code, r²SCAN single point with density of states (12 atoms, 300 k-points, 1,296-point k-mesh for the density of states): 12 s on 16 vCPUs (AMD EPYC)."]}}